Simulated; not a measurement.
{"series": "The ions of M(NtBu)(NMe2)2, in the gas", "what_changes": "the central atom, M", "about": "These values are gathered from the members' own records, and the series may have further members that aren't given here. A pair of members is compared in the methods that have both. The methods disagree on it if two put it in opposite orders, each by more than any stated margin, and it's otherwise too close to tell if one is within that margin. Signs are counted likewise. A percentage is null where the mean size is within the margin. Agreement between methods doesn't show that they're right.", "quantities": [{"quantity": "the vertical ionisation energy, in eV", "methods_and_checks": ["Single points in PySCF, in a triple-zeta basis with diffuse functions (quadruple zeta for CCSD(T)), on ωB97X-D3(BJ) structures, with a shared spin–orbit shift and, unless the value is vertical, zero-point energy. A member may never have been made. The check that follows covers only the members that are marked as within it. On 24 measured vertical ionisation energies of transition metals' compounds (d⁰ and d¹⁰ halides and oxides, metallocenes and two carbonyls), ωB97M-V is off by a mean of 0.22 eV (2.3%), which passes the limit of 5% that was set beforehand, as do its trends."], "members": [{"member": "Ta(NtBu)(NMe2)2", "ωB97M-V": 6.43, "PBE0-D3(BJ)": 6.39, "r²SCAN-D4": 6.44, "B2GP-PLYP-D3(BJ)": 6.25}, {"member": "Mo(NtBu)(NMe2)2", "note": "The methods disagree on the spin of Mo(NtBu)(NMe2)2: the triplet is lower in PBE0-D3(BJ), by up to 0.02 eV. The relaxed Mo(NtBu)(NMe2)2 is taken as the singlet in every method.", "ωB97M-V": 5.71, "PBE0-D3(BJ)": 5.39, "r²SCAN-D4": 5.26, "B2GP-PLYP-D3(BJ)": 5.5}, {"member": "W(NtBu)(NMe2)2", "ωB97M-V": 5.78, "PBE0-D3(BJ)": 5.54, "r²SCAN-D4": 5.46, "B2GP-PLYP-D3(BJ)": 5.62}], "agreement": {"margin": 0.05, "all methods": {"on_each_member's_sign": {"agree": 3, "disagree": 0}, "on_each_pair's_order": {"agree": 3, "disagree": 0}}, "PBE0-D3(BJ) against ωB97M-V": {"on_each_member's_sign": {"agree": 3, "disagree": 0}, "on_each_pair's_order": {"agree": 3, "disagree": 0}, "mean_difference": -0.2, "mean_absolute_difference_as_percent_of_the_mean_size": 3.3, "mean_absolute_difference_in_changes_between_members_as_percent_of_their_mean_size": 38.9}, "r²SCAN-D4 against ωB97M-V": {"on_each_member's_sign": {"agree": 3, "disagree": 0}, "on_each_pair's_order": {"agree": 3, "disagree": 0}, "mean_difference": -0.253, "mean_absolute_difference_as_percent_of_the_mean_size": 4.4, "mean_absolute_difference_in_changes_between_members_as_percent_of_their_mean_size": 63.9}, "B2GP-PLYP-D3(BJ) against ωB97M-V": {"on_each_member's_sign": {"agree": 3, "disagree": 0}, "on_each_pair's_order": {"agree": 3, "disagree": 0}, "mean_difference": -0.183, "mean_absolute_difference_as_percent_of_the_mean_size": 3.1, "mean_absolute_difference_in_changes_between_members_as_percent_of_their_mean_size": 6.9}}}, {"quantity": "the adiabatic ionisation energy, in eV", "methods_and_checks": ["Single points in PySCF, in a triple-zeta basis with diffuse functions (quadruple zeta for CCSD(T)), on ωB97X-D3(BJ) structures, with a shared spin–orbit shift and, unless the value is vertical, zero-point energy. A member may never have been made. Each ion has the lowest form that any start reached. Other isomers weren't searched for, and may lie lower. The check that follows covers only the members that are marked as within it. On 23 measured adiabatic ionisation energies of transition metals' compounds (small oxides, carbonyls, Cp compounds and three monofluorides), ωB97M-V is off by a mean of 0.22 eV (2.9%), which passes the limit of 5% that was set beforehand, as do its trends."], "members": [{"member": "Ta(NtBu)(NMe2)2", "ωB97M-V": 5.95, "PBE0-D3(BJ)": 5.83, "r²SCAN-D4": 5.83, "B2GP-PLYP-D3(BJ)": 5.67}, {"member": "Mo(NtBu)(NMe2)2", "note": "The methods disagree on the spin of Mo(NtBu)(NMe2)2: the triplet is lower in PBE0-D3(BJ), by up to 0.02 eV. The relaxed Mo(NtBu)(NMe2)2 is taken as the singlet in every method.", "ωB97M-V": 5.68, "PBE0-D3(BJ)": 5.4, "r²SCAN-D4": 5.29, "B2GP-PLYP-D3(BJ)": 5.48}, {"member": "W(NtBu)(NMe2)2", "ωB97M-V": 5.74, "PBE0-D3(BJ)": 5.52, "r²SCAN-D4": 5.44, "B2GP-PLYP-D3(BJ)": 5.6}], "agreement": {"margin": 0.05, "all methods": {"on_each_member's_sign": {"agree": 3, "disagree": 0}, "on_each_pair's_order": {"agree": 3, "disagree": 0}}, "PBE0-D3(BJ) against ωB97M-V": {"on_each_member's_sign": {"agree": 3, "disagree": 0}, "on_each_pair's_order": {"agree": 3, "disagree": 0}, "mean_difference": -0.207, "mean_absolute_difference_as_percent_of_the_mean_size": 3.6, "mean_absolute_difference_in_changes_between_members_as_percent_of_their_mean_size": 59.3}, "r²SCAN-D4 against ωB97M-V": {"on_each_member's_sign": {"agree": 3, "disagree": 0}, "on_each_pair's_order": {"agree": 3, "disagree": 0}, "mean_difference": -0.27, "mean_absolute_difference_as_percent_of_the_mean_size": 4.7, "mean_absolute_difference_in_changes_between_members_as_percent_of_their_mean_size": 100.0}, "B2GP-PLYP-D3(BJ) against ωB97M-V": {"on_each_member's_sign": {"agree": 3, "disagree": 0}, "on_each_pair's_order": {"agree": 3, "disagree": 0}, "mean_difference": -0.207, "mean_absolute_difference_as_percent_of_the_mean_size": 3.6, "mean_absolute_difference_in_changes_between_members_as_percent_of_their_mean_size": 51.9}}}, {"quantity": "the adiabatic electron affinity, in eV", "methods_and_checks": ["Single points in PySCF, in a triple-zeta basis with diffuse functions (quadruple zeta for CCSD(T)), on ωB97X-D3(BJ) structures, with a shared spin–orbit shift and, unless the value is vertical, zero-point energy. A member may never have been made. Each ion has the lowest form that any start reached. Other isomers weren't searched for, and may lie lower. The check that follows covers only the members that are marked as within it. On 36 measured adiabatic electron affinities of transition metals' compounds (mostly oxides and carbonyls, with only two halides), ωB97M-V is off by a mean of 0.20 eV (9.8%), which passes the limit of 12% that was set beforehand, as do its trends."], "members": [{"member": "Ta(NtBu)(NMe2)2", "ωB97M-V": 0.52, "PBE0-D3(BJ)": 0.43, "r²SCAN-D4": 0.43, "B2GP-PLYP-D3(BJ)": 0.54}, {"member": "Mo(NtBu)(NMe2)2", "note": "The methods disagree on the spin of Mo(NtBu)(NMe2)2: the triplet is lower in PBE0-D3(BJ), by up to 0.02 eV. The relaxed Mo(NtBu)(NMe2)2 is taken as the singlet in every method.", "ωB97M-V": 0.64, "PBE0-D3(BJ)": 0.61, "r²SCAN-D4": 0.61, "B2GP-PLYP-D3(BJ)": 0.4}, {"member": "W(NtBu)(NMe2)2", "ωB97M-V": 0.28, "PBE0-D3(BJ)": 0.25, "r²SCAN-D4": 0.26, "B2GP-PLYP-D3(BJ)": 0.1}], "agreement": {"margin": 0.05, "all methods": {"on_each_member's_sign": {"agree": 3, "disagree": 0}, "on_each_pair's_order": {"agree": 2, "disagree": 1}}, "PBE0-D3(BJ) against ωB97M-V": {"on_each_member's_sign": {"agree": 3, "disagree": 0}, "on_each_pair's_order": {"agree": 3, "disagree": 0}, "mean_difference": -0.05, "mean_absolute_difference_as_percent_of_the_mean_size": 10.4, "mean_absolute_difference_in_changes_between_members_as_percent_of_their_mean_size": 16.7}, "r²SCAN-D4 against ωB97M-V": {"on_each_member's_sign": {"agree": 3, "disagree": 0}, "on_each_pair's_order": {"agree": 3, "disagree": 0}, "mean_difference": -0.0467, "mean_absolute_difference_as_percent_of_the_mean_size": 9.7, "mean_absolute_difference_in_changes_between_members_as_percent_of_their_mean_size": 19.4}, "B2GP-PLYP-D3(BJ) against ωB97M-V": {"on_each_member's_sign": {"agree": 3, "disagree": 0}, "on_each_pair's_order": {"agree": 2, "disagree": 1}, "mean_difference": -0.133, "mean_absolute_difference_as_percent_of_the_mean_size": 30.6, "mean_absolute_difference_in_changes_between_members_as_percent_of_their_mean_size": 72.2}}}, {"quantity": "the peak of the total cross section for ionisation by electrons, in Å²", "methods_and_checks": ["The binary-encounter-Bethe (BEB) model, on PySCF's Hartree–Fock orbitals with its threshold moved to DFT's ionisation energy, or on G₀W₀'s levels from ωB97X-D3(BJ). Both have core potentials beyond Ne. On 1 measured peak cross section of a transition metal's compound, BEB on Hartree–Fock's levels is off by 0.30 Å² (2.0%), but that is too few to judge."], "members": [{"member": "Ta(NtBu)(NMe2)2", "BEB on Hartree–Fock's levels": 33.1, "BEB on G₀W₀'s levels": 38.2}, {"member": "Mo(NtBu)(NMe2)2", "note": "The methods disagree on the spin of Mo(NtBu)(NMe2)2: the triplet is lower in PBE0-D3(BJ), by up to 0.02 eV. The relaxed Mo(NtBu)(NMe2)2 is taken as the singlet in every method.", "BEB on Hartree–Fock's levels": 33.9, "BEB on G₀W₀'s levels": 39.0}, {"member": "W(NtBu)(NMe2)2", "BEB on Hartree–Fock's levels": 34.0, "BEB on G₀W₀'s levels": 39.1}], "agreement": {"BEB on G₀W₀'s levels against BEB on Hartree–Fock's levels": {"on_each_member's_sign": {"agree": 3, "disagree": 0}, "on_each_pair's_order": {"agree": 3, "disagree": 0}, "mean_difference": 5.1, "mean_absolute_difference_as_percent_of_the_mean_size": 15.1, "mean_absolute_difference_in_changes_between_members_as_percent_of_their_mean_size": 0.0}}}, {"quantity": "the mean static electronic polarisability, in Å³", "methods_and_checks": ["ωB97M-V without its VV10 term, in PySCF, with all electrons in x2c-TZVPPall and diffuse functions. The polarisability is the electronic part alone, from the dipole in small static fields. The check that follows covers only the members that are marked as within it. On 16 measured polarisabilities (of hydrides, halides, three metallocenes and OsO4), ωB97M-V is off by a mean of 0.31 Å³ (3.6%), which passes the limit of 6% that was set beforehand, as do its trends."], "members": [{"member": "Ta(NtBu)(NMe2)2", "ωB97M-V": 26.9}, {"member": "Mo(NtBu)(NMe2)2", "note": "The methods disagree on the spin of Mo(NtBu)(NMe2)2: the triplet is lower in PBE0-D3(BJ), by up to 0.02 eV. The relaxed Mo(NtBu)(NMe2)2 is taken as the singlet in every method.", "ωB97M-V": 27.8}, {"member": "W(NtBu)(NMe2)2", "ωB97M-V": 27.5}]}]}